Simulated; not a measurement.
{"formula": "LiNpICl4", "space_group": "C2/m", "property": "magnetic ground state among collinear orders", "method": {"name": "r²SCAN+rVV10", "program": "dft", "known_error": "On compounds of Ce, Yb and the actinides in our tests, it told rightly whether a magnet has a net moment or is an antiferromagnet in 29 of 41, and gave moments to 30 of 43 that have no magnetic order."}, "notes": ["The moments are spins alone, and a site's is that within a sphere whose radius is about 0.4 of its atom's shortest bond.", "The values with spin–orbit coupling rest on a further run, with no atom moved and the spins started along c. All the others leave it out. A small change in an actinide's spin doesn't show that the coupling matters little.", "A partly filled 5f shell has several states in r²SCAN, and a calculation can end in one that is up to 0.1 eV per atom above the lowest, with another gap and another ranking of the magnetic orders.", "The moments on neptunium are the spins alone, without the orbital moment, which opposes the spin and is usually as large or larger. The real moments on neptunium, and their order, may be quite different, or they may vanish.", "r²SCAN puts the filled 5f levels of neptunium too high and the empty ones too low, so the real gap may be much wider than r²SCAN's, as it was by 1.5 to 2 eV in our tests of three dioxides."], "caution": "Some of these results are doubtful; see the notes after them.", "values": {"magnetic_order": "antiferromagnetic", "kind_of_order_is_decided_in_this_method": false, "net_moment_μB_per_formula_unit": 0.0, "site_moments_μB": {"Np": [2.86, -2.86], "I": [0.06, -0.06]}, "with_spin_orbit": {"sizes_of_spin_moments_μB": {"Np": 2.71}}, "without_it_on_the_same_k_points": {"sizes_of_spin_moments_μB": {"Np": 2.86}}, "list_of_orders_from_another_structure_or_filling": [{"order": "the ground state's order (spins opposed in none of the Np–Np pairs at 4.60 Å, half at 6.34 Å and none at 6.44 Å)", "energy_meV_per_magnetic_atom": -301}, {"order": "spins opposed in none of the Np–Np pairs at 4.60 Å, half at 6.34 Å and all at 6.44 Å", "energy_meV_per_magnetic_atom": -300}, {"order": "spins opposed in all of the Np–Np pairs at 4.60 Å, half at 6.34 Å and none at 6.44 Å", "energy_meV_per_magnetic_atom": -298}, {"order": "spins opposed in all of the Np–Np pairs at 4.60 Å, half at 6.34 Å and all at 6.44 Å", "energy_meV_per_magnetic_atom": -298}, {"order": "parallel spins", "energy_meV_per_magnetic_atom": 0}]}, "structure": {"cell": {"a": 9.042, "b": 8.801, "c": 10.881, "beta": 104.13}, "sites": [["Li", "4i", 0.1021, 0, 0.366], ["Np", "4i", 0.4377, 0, 0.781], ["I", "4i", 0.2748, 0, 0.9977], ["Cl", "4i", 0.1778, 0, 0.6039], ["Cl", "4i", 0.3784, 0, 0.3611], ["Cl", "8j", 0.0564, 0.2084, 0.2138]], "relaxed_in": "r²SCAN+rVV10", "starting_structure": "a calculated one from the Alexandria database"}, "ground_state": {"method": "r²SCAN+rVV10", "program": "dft", "energy_above_hull_meV_per_atom": 120}, "notes_on_the_results": {"notes": ["By their coarse meshes of k-points, the list's energies can be several meV off.", "The runs in the list of orders had another structure, spin state or filling of the orbitals than the ground state, so their energies don't measure the coupling of its spins.", "The crystal's relaxation moved far from the starting structure.", "Spins are parallel out to 4.62 Å, and opposed in half of the Np–Np pairs at 6.31 Å and in none at 6.48 Å. The spins form (1 1 −2) layers 1.1 to 3.3 Å apart, two up and two down.", "This is the lowest state found from 18 collinear starts. The list's distances and energies, per Np, are from rougher runs with fewer k-points, on the structure relaxed from parallel spins. With the two compared states relaxed and with the full k-points, this state lies 306 meV per Np below parallel spins. The list leaves out further states, from +0.3 up.", "Its orders lie further apart than couplings of spins could put them, mostly by their fillings of the 5f orbitals, so the order is in doubt."]}}